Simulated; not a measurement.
{"formula": "Fe2Rh3Pt2", "space_group": "Cmmm", "property": "plasma frequency and Fermi velocity", "method": {"name": "r²SCAN", "program": "The DFT code and BoltzTraP2 26.3.1", "known_error": "In our tests on 28 metals, its plasma frequencies missed the measured ones by 13% in the median and were mostly too high, most of all in the magnets Fe and FeSn, at 1.7 and 2.6 times the measured."}, "notes": ["BoltzTraP2 interpolated the bands from 1296 irreducible k-points. The sums over the Fermi surface are at 300 K, without spin–orbit coupling. The plasma frequency is Drude's, unscreened. All electrons are taken to have one mean free path λ, which isn't calculated. Correlations that make electrons heavier are left out.", "These are the figures of the magnetic order that is given, and can change much with that order.", "The remaining notes are on the crystal's structure and ground state.", "r²SCAN puts the magnetic metals Cr, Fe and Co too low in energy beside many of their compounds, so one that has been made can seem unstable, most of all where that element is among its competing phases.", "r²SCAN can give a metal moments that are too large, or that the real one lacks, and can choose the wrong order."], "structure": {"cell": {"a": 2.7, "b": 26.908, "c": 2.71}, "sites": [["Fe", "4i", 0, 0.1382, 0], ["Rh", "2a", 0, 0, 0], ["Rh", "4j", 0, 0.4299, 0.5], ["Pt", "4j", 0, 0.2945, 0.5]], "relaxed_in": "r²SCAN", "starting_structure": "a calculated one from the Alexandria database"}, "values": {"plasma_frequency_eV": 5.54, "rms_fermi_velocity_1e5_m_per_s": 4.21, "resistivity_times_mean_free_path_1e-16_ohm_m2": 7.71, "lowest_plasma_frequency_eV": 2.38, "highest_plasma_frequency_eV": 6.67, "resistivity_times_mean_free_path_along_best_axis_1e-16_ohm_m2": 5.57, "resistivity_times_mean_free_path_along_worst_axis_1e-16_ohm_m2": 32.8}, "ground_state": {"method": "r²SCAN", "program": "dft", "energy_above_hull_meV_per_atom": 113, "magnetic_order": "antiferromagnetic"}, "notes_on_the_results": {"notes": ["The plasma frequency is 6.67 eV along c, 6.47 along a and 2.38 along b, with a root mean square of 5.54. On their own k-mesh, these sums have 0.93 states per eV and atom at the Fermi level.", "The resistivity times λ is 5.57 × 10⁻¹⁶ Ω m² along a, 5.58 along c and 32.8 along b, with a harmonic mean of 7.71."]}, "run_times": {"this_property": ["r²SCAN single point with band energies, 7 runs (7 atoms, 900 k-points, spin-polarised): from 21 s to 66 s (both of those: bands at 432 k-points) on 16 vCPUs, summing to 5.7 min.", "BoltzTraP2, band interpolation and Boltzmann transport, 3 runs (7 atoms, 28 bands): from 12 s (206 irreducible k-points) to 25 s (1,296 irreducible k-points) on 4 vCPUs (AMD EPYC), summing to 52 s.", "Together these used 95 vCPU-minutes."]}}